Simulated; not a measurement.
{"formula": "Ca2Pd2Ga", "space_group": "C2/c", "property": "vacancy", "of": {"defect": "Ca vacancy", "charge": 0}, "method": {"name": "r²SCAN supercell, relaxed in a fixed cell", "program": "dft", "known_error": "In 25 pure metals the vacancy's energy was 0.3 eV from the measured one on average and up to 1.1 eV off; no alloy or metallic compound was checked, and of magnetic compounds only two oxides, whose O vacancies were 0.3 and 0.9 eV too high."}, "notes": ["It is in a supercell of 60 atoms that repeats every 9.9 Å.", "In the compound the chemical potential of Ca is at most its element's, and wherever it is lower, the vacancy costs less by as much."], "values": {"formation_energy_with_its_atom_put_in_its_element_eV": 2.5, "the_same_with_no_atom_moved_eV": 2.72, "element_as": "fcc Ca (space group Fm-3m)", "change_of_net_moment_muB": 0.0}, "structure": {"cell": {"a": 9.877, "b": 5.682, "c": 7.802, "beta": 103.09}, "sites": [["Ca", "8f", 0.1499, 0.1359, 0.1497], ["Pd", "8f", 0.1278, 0.3679, 0.5026], ["Ga", "4e", 0, 0.6337, 0.25]], "relaxed_in": "r²SCAN", "starting_structure": "a calculated one from the Materials Project"}, "ground_state": {"method": "r²SCAN", "program": "dft", "energy_above_hull_meV_per_atom": 0, "magnetic_order": "none"}, "notes_on_the_results": {"notes": ["Relaxing moves the nearest atoms: 6 Pd by 0.05 Å outwards on average; 4 Ga by 0.03 Å outwards on average; 3 Ca by 0.14 to 0.28 Å inwards.", "A learned potential (PET-OMat) gave DFT its first guess, and found no other low minimum by pushing the atoms around this vacancy."]}, "run_times": {"this_property": ["The learned potential PET-OMat, relaxations of a supercell with a vacancy (59 atoms, 1 defect position): 25 s on 16 vCPUs (AMD EPYC).", "r²SCAN relaxation in a fixed cell, 2 runs (12 k-points, 4 steps): 63 s (59 atoms) and 64 s (60 atoms) on 16 vCPUs (AMD EPYC).", "r²SCAN single point, 5 runs: from 35 s (59 atoms, 12 k-points) to 5.3 min (59 atoms, 120 k-points) on 16 vCPUs (AMD EPYC), summing to 10 min.", "r²SCAN single point (10 atoms, 72 k-points): 10 s on 4 vCPUs (AMD EPYC).", "Together these used 3.4 vCPU-hours.", "Its runs, timed or not, include those on the perfect crystal, but not any shared ones behind its element's energy."]}}